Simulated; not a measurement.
{"formula": "Mn2Ni9In", "space_group": "P4/mmm", "property": "electric field gradients and quadrupole couplings", "method": {"name": "r²SCAN", "program": "our DFT code", "known_error": "In our tests on 74 crystals, none a known magnet or with a U, 83 quadrupole couplings lay typically 10% from the measured ones, but small ones can be far off, and in four salts with nearly degenerate d orbitals Fe's Mössbauer splittings were mostly 1.6 to 3 times too large."}, "notes": ["The gradients are for atoms at rest. Vzz is the tensor's principal value of largest size. A coupling is the size of eQVzz/h, for the isotope's tabulated quadrupole moment Q (Stone, IAEA, INDC(NDS)-0833, 2021). A site's number counts its element's sites in the structure's order.", "Spin–orbit coupling is left out, which can move the gradients at and beside In. In our tests it moved some heavy elements' by next to nothing, and Bi's in Bi₂Se₃ by over half.", "The gradient at Ni1, Ni2, Ni3 and Ni4 is less sure than the known error says. In our repeats of gradients over 0.3 × 10²¹ V/m² that passed our other checks, our DFT code's and VASP's sizes differed by over a quarter at 17 of 48 sites of Ni and 12 of 44 of Ir, against 4% of all others.", "The gradients are those of the magnetic state, whose order, uneven filling of the orbitals or slight distortion can give a site a gradient or an asymmetry that the structure's symmetry forbids. Where it makes a site's atoms differ, the largest is given. An NQR line leaves out the hyperfine field of that order, which would split it.", "The remaining notes are on the crystal's structure and ground state.", "r²SCAN can give a metal moments that are too large, or that the real one lacks, and can choose the wrong order."], "caution": "Some of these results are doubtful; see the notes after them.", "values": {"sites": {"Mn": {"Vzz_1e21_V_per_m2": -0.13, "asymmetry": 0.0, "isotope": "55Mn", "quadrupole_coupling_size_MHz": 1.06, "highest_NQR_line_MHz": 0.319}, "Ni1": {"Vzz_1e21_V_per_m2": -0.16, "asymmetry": 0.0, "isotope": "61Ni", "quadrupole_coupling_size_MHz": 0.634, "highest_NQR_line_MHz": 0.317}, "Ni2": {"Vzz_1e21_V_per_m2": 1.12, "asymmetry": 0.95, "isotope": "61Ni", "quadrupole_coupling_size_MHz": 4.39, "highest_NQR_line_MHz": 2.5}, "Ni3": {"Vzz_1e21_V_per_m2": 0.91, "asymmetry": 0.0, "isotope": "61Ni", "quadrupole_coupling_size_MHz": 3.58, "highest_NQR_line_MHz": 1.79}, "Ni4": {"Vzz_1e21_V_per_m2": -0.36, "asymmetry": 0.69, "isotope": "61Ni", "quadrupole_coupling_size_MHz": 1.4, "highest_NQR_line_MHz": 0.752}, "In": {"Vzz_1e21_V_per_m2": 0.94, "asymmetry": 0.0, "Vzz_axis": "along c", "isotope": "115In", "quadrupole_coupling_size_MHz": 17.5, "highest_NQR_line_MHz": 2.91}}}, "structure": {"cell": {"a": 3.609, "c": 10.746}, "sites": [["Mn", "2g", 0, 0, 0.3382], ["Ni", "1c", 0.5, 0.5, 0], ["Ni", "2e", 0, 0.5, 0.5], ["Ni", "2h", 0.5, 0.5, 0.3376], ["Ni", "4i", 0, 0.5, 0.1777], ["In", "1a", 0, 0, 0]], "relaxed_in": "r²SCAN", "starting_structure": "a calculated one from the Alexandria database"}, "ground_state": {"method": "r²SCAN", "program": "our DFT code", "energy_above_hull_meV_per_atom": 32, "magnetic_order": "ferromagnetic", "kind_of_order_is_decided_in_this_method": false}, "notes_on_the_results": {"notes": ["At In, a coarser mesh of k-points changes the gradient by 10%.", "By Löwdin's projections, In's p orbital along the axis of Vzz holds 0.94 electrons, and the two across it 0.88 each on average. These counts move charge from anions to cations, so they compare only between sites with like neighbours, and to about 0.03 electron. In our tests an imbalance of under 0.2 electron followed the gradient poorly.", "At Mn, Ni1, Ni2, Ni3 and Ni4, a coarser mesh of k-points may change the gradient by up to a quarter, or by 0.04 × 10²¹ V/m² where it is small.", "Where the asymmetry is near 1, Vzz's sign and axis say little.", "The remaining notes are on the crystal's structure and ground state.", "The magnetic order is undecided, since the lowest states are too close to rank with confidence."]}, "run_times": {"this_property": ["Our DFT code, r²SCAN single point with electric field gradients, 2 runs (12 atoms, spin-polarised): 39 s (588 k-points) and 99 s (1,296 k-points) on 16 vCPUs (AMD EPYC).", "Our DFT code, r²SCAN single point (12 atoms, 784 k-points, spin-polarised): 55 s on 16 vCPUs (AMD EPYC).", "Together these used 51 vCPU-minutes."]}}